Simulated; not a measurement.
{"formula": "Hg2VO3(PO4)", "space_group": "Cm", "property": "spin–orbit splittings at the band edges", "method": {"name": "r²SCAN with spin–orbit coupling", "program": "dft", "known_error": "In our tests on 11 semiconductors with no atom heavier than tellurium, r²SCAN's split-off energies were typically 5% under the measured ones (in Carrier and Wei, arXiv:cond-mat/0403409), while its gaps are usually too narrow, and its spin splittings have had only one test against measurement (Sakano et al., arXiv:1205.3005)."}, "notes": ["The bands, and so the gap, were made self-consistent with spin–orbit coupling, with no atom moved.", "Coordinates of k are in the reciprocal axes of the conventional cell.", "The remaining notes are on the crystal's structure and ground state.", "In our tests on thirteen oxides of pentavalent V, the gap in r²SCAN was from 13% narrower than the measured one to 30% wider, and more often wider."], "values": {"r²SCAN_gap_without_the_coupling_eV": 2.3, "r²SCAN_gap_with_the_coupling_eV": 2.26, "valence_top_at": "near k = (0.02, 0.02, −0.5)", "conduction_bottom_at": "Γ", "valence_spin_splitting_meV": 4, "valence_spin_splitting_coefficient_α_eV_Å": 0.16, "conduction_spin_splitting_meV": 0, "conduction_spin_splitting_coefficient_α_eV_Å": "under 0.05"}, "structure": {"cell": {"a": 7.193, "b": 9.083, "c": 4.808, "beta": 103.36}, "sites": [["Hg", "4b", 0, 0.1968, 0], ["V", "2a", 0.3021, 0, 0.5783], ["P", "2a", 0.7286, 0, 0.4043], ["O", "2a", 0.1397, 0, 0.2608], ["O", "2a", 0.5347, 0, 0.5029], ["O", "2a", 0.8912, 0, 0.6736], ["O", "4b", 0.2338, 0.3597, 0.2282], ["O", "4b", 0.2761, 0.152, 0.7671]], "relaxed_in": "r²SCAN", "starting_structure": "a calculated one from the Open Quantum Materials Database"}, "ground_state": {"method": "r²SCAN", "program": "dft", "energy_above_hull_meV_per_atom": 13, "magnetic_order": "none"}, "notes_on_the_results": {"notes": ["Without the coupling, neither edge is a threefold level that lies clear of the other bands, so no split-off energy is given.", "Spins at the valence edge: the band's two branches lie 4.5 meV apart. The edge lies 0.024 Å⁻¹ from the zone-boundary point k = (0, 0, 0.5), where time reversal makes them meet, and under 1 meV higher than the band there. Near that point they part by 2αk, with a linear coefficient α of 0.16 eV Å along [0 1 0] and next to nothing across it. The edge's offset is partly in a direction with less splitting, and parts the levels only as 0.014 Å⁻¹ would at the largest α. The spins keep mostly to one axis, roughly along [1 0 −3]. Their component along it makes up 99% of their squared length, with each direction of k weighted by its splitting squared. Rashba's pattern makes up 50% of the spins' squared length, with the same weights.", "Spins at the conduction edge: the band's two branches lie within 1 meV of each other. Near Γ they have no splitting that is linear in k, or one with a coefficient under 0.05 eV Å. The fit gives about 0.043, which is too small to be resolved here."]}, "run_times": {"this_property": ["r²SCAN+SOC single point with band energies (11 atoms, 60 k-points, with a search for the band edges over many further k-points): 21 s on 16 vCPUs (AMD EPYC)."]}}